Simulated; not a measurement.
{"formula": "BaCaN", "space_group": "R3m", "property": "optical response and colour of a metal", "method": {"name": "r²SCAN+rVV10", "program": "dft", "known_error": "In our tests on 21 metals, its reflectance near 633 nm missed the measured one by 4 percentage points in the median, but by 19 to 28 in copper, TiN and AuAl₂, and in an earlier test by 38 in VN."}, "notes": ["The spectrum is that of independent particles, without local fields or spin–orbit coupling. The free electrons' damping isn't calculated, but taken as 0.1 eV. The transitions between bands are smeared by 0.1 eV, and their lifetimes, which would smooth peaks and dips, are left out.", "A reflectance is a flat surface's at normal incidence, and the colour is that of its mirror reflection in daylight. They and ε are means over polarisations. The film is free-standing and has that mean ε, and the sunlight is AM1.5G. The sphere is far smaller than the wavelength, and a value for a range is a mean over photon energy.", "Local fields would change ε most for light polarised perpendicular to its layers.", "The lowest plasmon is taken as the first energy at which ε₁ rises through zero with an ε₂ under 2, or under 5 if that zero is sharp. The strongest peak of energy loss can lie far higher."], "structure": {"cell": {"a": 3.76, "c": 21.017}, "sites": [["Ba", "3a", 0, 0, 0], ["Ca", "3a", 0, 0, 0.4647], ["N", "3a", 0, 0, 0.7399]], "relaxed_in": "r²SCAN+rVV10", "starting_structure": "a calculated one from the Open Quantum Materials Database"}, "values": {"unscreened_plasma_energy_of_free_electrons_eV": 2.51, "least_unscreened_plasma_energy_over_polarisations_eV": 1.04, "polarisation_of_plasmon_and_onset": "across c", "lowest_plasmon_eV": 7.05, "interband_onset_eV": 0.78, "reflectance_percent": {"450 nm": 28, "550 nm": 25, "633 nm": 22, "650 nm": 20}, "permittivity_at_633_nm": {"ε1": 7.4, "ε2": 2.1}, "interband_ε2": {"0.5 eV": 0.04, "0.75 eV": 1.2, "1 eV": 2.5, "1.25 eV": 2.5, "1.5 eV": 1.7, "2 eV": 2.5, "3 eV": 8.2, "5 eV": 4.1}, "colour_CIELAB": {"L*": 56, "a*": 2, "b*": -5, "C*": 5}, "sunlight_absorbed_by_an_opaque_piece_percent": 73, "daylight_through_a_10_nm_film_percent": 61, "width_of_hyperbolic_range_eV": 0.53, "absorption_of_a_small_sphere_in_water_um2_per_um3": {"400 to 700 nm": 9.4, "700 to 1350 nm": 10}, "mean_interband_ε2_from_800_to_2500_nm": 1.7}, "ground_state": {"method": "r²SCAN+rVV10", "program": "dft", "energy_above_hull_meV_per_atom": 49, "magnetic_order": "none"}, "notes_on_the_results": {"notes": ["The free electrons' plasma energy is 2.51 eV (3.0 across c and 1.0 along c). The plasmon is given for light polarised across c, where the crystal conducts best. That polarisation's ε₁ first rises through zero at 1.18 eV, but with an ε₂ of 2.8 that is too damped to count as a plasmon. With such a loss a zero counts only if its width is under a fifth of its energy, and this one's width is 0.86 eV. The lowest zero that is sharp, or has little loss, is the plasmon at 7.05 eV. By axis, the lowest plasmons are: 7.05 eV (a zero at 1.18 eV is too damped) across c and 3.38 eV (a zero at 0.34 eV is too damped) along c.", "Up to 8 eV, the mean ε₂ of the transitions between bands has local peaks of 2.7 at 1.1 eV, 8.6 at 3.1 eV and 3.7 at 7.7 eV. For light polarised across c, the ε₂ of the transitions between bands first reaches 1 at 0.78 eV. A clear window, in which it stays under 1 just above the plasmon, is looked for only where the plasmon lies under 5 eV.", "At 633 nm, by axis, ε is 5.7 + 1.9i across c and 11 + 2.6i along c. Depending on the polarisation, it reflects 18% across c and 29% along c, a contrast of 11 points.", "Between 0.5 and 5 eV, a small sphere of it in water absorbs with its most prominent peak at 0.90 eV, where its cross-section for each volume is 24 μm² per μm³ and ε is −3.3 + 2.8i for the polarisation that absorbs most. By 5 eV that cross-section has risen further, to 63. The sphere's plasmon needs ε₁ near −3.5 and a small ε₂.", "From 0.39 eV to 0.92 eV the crystal is hyperbolic: ε₁ is negative for one polarisation and positive for another, and in both larger in size than ε₂. The loss matters least at 0.56 eV, where ε is −20 + 5.0i across c and 6.2 + 0.80i along c. Its lower end is set by the positive ε₁, and just beyond it ε is 1.8 + 1.8i along c. Its upper end is set by the negative ε₁, and just beyond it ε is −2.7 + 2.8i across c."]}, "run_times": {"this_property": ["r²SCAN+rVV10 single point with independent-particle optics (3 atoms, 722 k-points, 361-point k-mesh for the optics, 48 bands, k·p interpolation between the k-points): 28 s on 4 vCPUs (AMD EPYC)."]}}